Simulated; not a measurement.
{"material": "amorphous La₀.₇Al₀.₃O₀.₉₁N₀.₃₉ on Ge", "family": "amorphous insulators on silicon, germanium and other cubic channels", "design": {"channel": "Ge", "host": "La", "guest": "Al", "share": 0.3, "nitrogen": 0.3}, "what": "one periodic stack of amorphous La₀.₇Al₀.₃O₀.₉₁N₀.₃₉ and Ge(001), with two interfaces", "formula": "Al16La37Ge88N25O58", "method": "A stack is periodic, with two abrupt interfaces on Ge(001), and has no native oxide, interlayer, hydrogen or fixed charge. The insulator has just enough extra anions to take the electrons of the faces' cut bonds. The insulator was melted and quenched between the faces by the learned potential PET-MAD, with every mass set to 25 u, under restraints that keep the channel whole, its back bonds free of anions, the anions apart and the film unpolarised. Then r²SCAN relaxed it for up to about eight steps at one k-point, with the channel's inner planes held, and lined up the two sides by the potentials at their atoms. The insulator's edges are medians over 6 cells of the glass alone, which PET-MAD quenched and r²SCAN relaxed. They are from PBE0 with 1/ε∞ of exact exchange, in one snapshot of PET-MAD's zero-point and 300 K vibrations. The channel's edges are HSE06's at r²SCAN's lattice, with the valence edge raised as spin–orbit coupling raises r²SCAN's. The code is our DFT code, but for the channel's lattice and spin–orbit shift and the glass's ε∞, which are VASP's.", "check_against_measurements": {"summary": "This method failed its check, against internal photoemission from one group on 12 channels and photoemission from seven groups on silicon. Between channels, a change in the insulator's conduction edge over the channel's valence edge was 0.68 eV off (root mean square), where 0.5 was allowed and predicting no change gives 0.70. A change of insulator was 0.69 eV off for electrons, against 0.64, and 0.87 for holes, against 0.92. Without silica, both were about twice as far off as predicting no change. Against internal photoemission, the conduction edges of insulators other than silica lay 0.5 eV too low on silicon, on average, and 0.5 eV too high on germanium. Barriers for holes were 0.7 eV too high on average, and Al₂O₃'s and HfO₂'s on silicon 0.9 to 2.3 eV too high. Nine of the alloy channels weren't compared, SiGe among them. The channel's gap, which the barrier for electrons subtracts, is unchecked, as are the density, the permittivity and the bonds.", "properties": {}}, "caveats": ["The potential feels no long-range field, and it sets where the ions near the interface end up, and so the interface's dipole. Melting eight pairs again in r²SCAN moved their mean barriers by up to 0.7 eV, and the standard errors leave that out.", "A stack has a gap if r²SCAN gives it over 0.3 eV at its one k-point. The others are averaged in, and the mean is unsound if they are the majority.", "By our own rule, a cell is partly crystallised if its cations' strongest Bragg peak is over half a perfect crystal's. Glassy ones have 0.15 to 0.4 of it, and some lie between.", "The hybrid's gaps of these glasses can miss those of real films by about 2 eV either way. Silica's is 9.9 eV against a measured 8.9 (Afanas'ev and Stesmans, 2000)."], "against_photoemission": "This very pair wasn't compared. In the check's Hf₂La₂O₇ on Ge, the insulator's conduction edge over the channel's valence edge is 0.71 eV above one group's measured value, and the barrier for holes is 0.65 eV below what follows from that group's gap of the insulator. Nitrogen moves the valence edge, and this design may miss by another amount.", "this_stack": {"electron_barrier_ev": null, "hole_barrier_ev": null, "r2scan_gap_at_one_k_point_ev": 0.121}, "mean_of_all_stacks": {"electron_barrier_ev": null, "hole_barrier_ev": null, "percent_with_a_gap": 20.0}, "partly_crystallised": false, "strongest_bragg_peak_of_the_cations": 0.176, "mean_atom_of_the_channel_faces": {"bonds_to_insulator_anions": 1.625, "bonds_to_insulator_cations": 0.0, "bonds_along_the_face": 0.125, "share_with_under_four_bonds": 0.25}, "largest_force_left_ev_angstrom": 1.043, "quench_ps": 13.8, "structure_from_learned_potential": {"lattice_angstrom": [[11.361, 0.0, 0.0], [0.0, 11.361, 0.0], [0.0, 0.0, 33.592]], "sites_fractional": [["Ge", 0.0079, 0.0015, 0.4269], ["Ge", 0.2135, 0.2155, 0.4329], ["Ge", 0.9816, 0.4802, 0.4063], ["Ge", 0.263, 0.7572, 0.4283], ["Ge", 0.4831, 0.9641, 0.4359], ["Ge", 0.7656, 0.2906, 0.4176], ["Ge", 0.5098, 0.5292, 0.412], ["Ge", 0.7311, 0.7293, 0.4324], ["Ge", 0.1418, 0.3646, 0.3802], ["Ge", 0.3748, 0.117, 0.3893], ["Ge", 0.1313, 0.8765, 0.3827], ["Ge", 0.369, 0.6457, 0.3758], ["Ge", 0.6212, 0.3819, 0.3742], ["Ge", 0.8789, 0.128, 0.3823], ["Ge", 0.63, 0.8769, 0.3868], ["Ge", 0.8686, 0.6415, 0.379], ["Ge", 0.002, 0.25, 0.3383], ["Ge", 0.2535, 0.0034, 0.3403], ["Ge", 0.0057, 0.756, 0.3387], ["Ge", 0.2544, 0.5027, 0.338], ["Ge", 0.493, 0.2426, 0.3403], ["Ge", 0.7512, 0.0024, 0.3411], ["Ge", 0.5085, 0.7607, 0.3381], ["Ge", 0.7532, 0.5057, 0.336], ["Ge", 0.125, 0.125, 0.2959], ["Ge", 0.375, 0.375, 0.2959], ["Ge", 0.125, 0.625, 0.2959], ["Ge", 0.375, 0.875, 0.2959], ["Ge", 0.625, 0.125, 0.2959], ["Ge", 0.875, 0.375, 0.2959], ["Ge", 0.625, 0.625, 0.2959], ["Ge", 0.875, 0.875, 0.2959], ["Ge", 0.0, 0.0, 0.2536], ["Ge", 0.25, 0.25, 0.2536], ["Ge", 0.0, 0.5, 0.2536], ["Ge", 0.25, 0.75, 0.2536], ["Ge", 0.5, 0.0, 0.2536], ["Ge", 0.75, 0.25, 0.2536], ["Ge", 0.5, 0.5, 0.2536], ["Ge", 0.75, 0.75, 0.2536], ["Ge", 0.125, 0.375, 0.2114], ["Ge", 0.375, 0.125, 0.2114], ["Ge", 0.125, 0.875, 0.2114], ["Ge", 0.375, 0.625, 0.2114], ["Ge", 0.625, 0.375, 0.2114], ["Ge", 0.875, 0.125, 0.2114], ["Ge", 0.625, 0.875, 0.2114], ["Ge", 0.875, 0.625, 0.2114], ["Ge", 0.0, 0.25, 0.1691], ["Ge", 0.25, 0.0, 0.1691], ["Ge", 0.0, 0.75, 0.1691], ["Ge", 0.25, 0.5, 0.1691], ["Ge", 0.5, 0.25, 0.1691], ["Ge", 0.75, 0.0, 0.1691], ["Ge", 0.5, 0.75, 0.1691], ["Ge", 0.75, 0.5, 0.1691], ["Ge", 0.125, 0.125, 0.1268], ["Ge", 0.375, 0.375, 0.1268], ["Ge", 0.125, 0.625, 0.1268], ["Ge", 0.375, 0.875, 0.1268], ["Ge", 0.625, 0.125, 0.1268], ["Ge", 0.875, 0.375, 0.1268], ["Ge", 0.625, 0.625, 0.1268], ["Ge", 0.875, 0.875, 0.1268], ["Ge", 0.9984, 0.0039, 0.0818], ["Ge", 0.2502, 0.2517, 0.0854], ["Ge", 0.0076, 0.494, 0.0823], ["Ge", 0.2562, 0.7486, 0.0804], ["Ge", 0.4994, 0.9975, 0.0842], ["Ge", 0.7553, 0.2516, 0.0836], ["Ge", 0.4996, 0.5009, 0.0835], ["Ge", 0.7524, 0.7521, 0.0861], ["Ge", 0.1473, 0.3776, 0.0378], ["Ge", 0.3822, 0.1353, 0.045], ["Ge", 0.136, 0.8892, 0.0404], ["Ge", 0.3866, 0.6187, 0.034], ["Ge", 0.6333, 0.3805, 0.0427], ["Ge", 0.8859, 0.1439, 0.0365], ["Ge", 0.6328, 0.876, 0.0421], ["Ge", 0.8767, 0.6273, 0.0453], ["Ge", 0.0382, 0.2507, 0.9902], ["Ge", 0.2432, 0.0438, 0.9984], ["Ge", 0.0233, 0.7337, 0.0068], ["Ge", 0.3198, 0.4421, 0.9899], ["Ge", 0.5175, 0.2469, 0.0012], ["Ge", 0.7203, 0.0423, 0.0028], ["Ge", 0.5665, 0.709, 0.9999], ["Ge", 0.7201, 0.5447, 0.0037], ["O", 0.8836, 0.3649, 0.831], ["La", 0.9888, 0.7453, 0.6462], ["O", 0.0302, 0.1662, 0.7142], ["La", 0.1672, 0.2143, 0.5692], ["La", 0.2362, 0.6153, 0.5896], ["O", 0.5774, 0.7549, 0.9487], ["O", 0.1797, 0.8048, 0.6325], ["O", 0.35, 0.5539, 0.643], ["N", 0.2092, 0.8946, 0.7432], ["N", 0.4275, 0.3372, 0.9686], ["La", 0.8015, 0.7173, 0.9125], ["La", 0.4669, 0.6449, 0.4984], ["O", 0.249, 0.0863, 0.6989], ["O", 0.2129, 0.273, 0.6387], ["La", 0.2632, 0.6098, 0.723], ["La", 0.5518, 0.6292, 0.6518], ["La", 0.4348, 0.1319, 0.738], ["N", 0.7064, 0.2746, 0.4666], ["La", 0.6158, 0.0326, 0.6467], ["N", 0.1384, 0.3629, 0.8518], ["O", 0.1909, 0.7885, 0.9082], ["O", 0.4446, 0.222, 0.5983], ["O", 0.9836, 0.4594, 0.7637], ["O", 0.0532, 0.0966, 0.6335], ["La", 0.5592, 0.2372, 0.8436], ["La", 0.8292, 0.0995, 0.7427], ["Al", 0.4793, 0.8287, 0.5827], ["N", 0.5742, 0.4773, 0.5171], ["O", 0.4607, 0.4546, 0.838], ["O", 0.2288, 0.1517, 0.777], ["La", 0.9961, 0.1833, 0.8343], ["La", 0.4976, 0.3041, 0.4865], ["La", 0.9023, 0.7272, 0.5422], ["O", 0.9658, 0.2237, 0.5479], ["La", 0.1588, 0.479, 0.4934], ["La", 0.119, 0.6076, 0.9302], ["O", 0.4792, 0.2915, 0.7781], ["La", 0.0412, 0.537, 0.8276], ["O", 0.0514, 0.6131, 0.698], ["O", 0.7759, 0.5628, 0.5597], ["O", 0.8778, 0.1839, 0.8933], ["Al", 0.5883, 0.2737, 0.5848], ["O", 0.0155, 0.3423, 0.9483], ["O", 0.5603, 0.4583, 0.6928], ["La", 0.2268, 0.96, 0.5029], ["O", 0.3814, 0.6572, 0.8716], ["O", 0.7115, 0.6927, 0.6973], ["La", 0.3053, 0.0363, 0.8314], ["N", 0.8405, 0.0174, 0.8325], ["O", 0.2704, 0.4068, 0.7194], ["O", 0.3182, 0.1077, 0.5354], ["N", 0.8968, 0.3789, 0.4344], ["O", 0.7418, 0.763, 0.8483], ["O", 0.5434, 0.6659, 0.8034], ["O", 0.8693, 0.9322, 0.914], ["Al", 0.3085, 0.7917, 0.8741], ["O", 0.9491, 0.5788, 0.8898], ["La", 0.5099, 0.9572, 0.9345], ["N", 0.2742, 0.5765, 0.7917], ["Al", 0.8418, 0.409, 0.7818], ["La", 0.8947, 0.0359, 0.5873], ["O", 0.2387, 0.8381, 0.8296], ["La", 0.8834, 0.6755, 0.7453], ["N", 0.5328, 0.9777, 0.5687], ["La", 0.8782, 0.1654, 0.4903], ["O", 0.4148, 0.9073, 0.8773], ["O", 0.0134, 0.0255, 0.7766], ["N", 0.7633, 0.5543, 0.7877], ["Al", 0.4075, 0.6001, 0.8234], ["O", 0.5895, 0.2061, 0.5369], ["Al", 0.1427, 0.0587, 0.7423], ["N", 0.5982, 0.1183, 0.9809], ["O", 0.7712, 0.0373, 0.527], ["N", 0.0944, 0.952, 0.5552], ["O", 0.9789, 0.7617, 0.9566], ["O", 0.6288, 0.3358, 0.8961], ["O", 0.434, 0.7099, 0.7077], ["O", 0.3251, 0.8233, 0.5663], ["Al", 0.1521, 0.8188, 0.787], ["N", 0.7809, 0.8839, 0.7629], ["O", 0.539, 0.6789, 0.5707], ["La", 0.7174, 0.3194, 0.6682], ["Al", 0.6214, 0.5311, 0.5663], ["La", 0.2176, 0.2732, 0.9076], ["Al", 0.6135, 0.0513, 0.5277], ["La", 0.9465, 0.4376, 0.5829], ["N", 0.8033, 0.7268, 0.4792], ["N", 0.0242, 0.6234, 0.5956], ["O", 0.8661, 0.844, 0.5996], ["N", 0.3758, 0.8542, 0.4538], ["O", 0.5373, 0.2014, 0.6815], ["N", 0.7562, 0.3119, 0.7481], ["La", 0.5143, 0.4986, 0.9066], ["La", 0.6454, 0.9246, 0.8274], ["O", 0.1397, 0.088, 0.8759], ["N", 0.1116, 0.1044, 0.4528], ["N", 0.9306, 0.3295, 0.6514], ["N", 0.6188, 0.6144, 0.4395], ["O", 0.1276, 0.6212, 0.9982], ["La", 0.3283, 0.8849, 0.6806], ["La", 0.5985, 0.7998, 0.7388], ["O", 0.3187, 0.98, 0.958], ["O", 0.4995, 0.0527, 0.8013], ["O", 0.2831, 0.6011, 0.5216], ["O", 0.9704, 0.5269, 0.5119], ["Al", 0.8071, 0.0482, 0.8859], ["Al", 0.4051, 0.0796, 0.5795], ["La", 0.0728, 0.9524, 0.9245], ["O", 0.5437, 0.037, 0.4781], ["O", 0.2749, 0.4789, 0.9401], ["Al", 0.2086, 0.9079, 0.5927], ["O", 0.6953, 0.188, 0.6096], ["N", 0.1321, 0.1311, 0.9707], ["O", 0.6797, 0.5641, 0.876], ["Al", 0.9534, 0.1708, 0.6663], ["O", 0.2585, 0.2955, 0.4754], ["O", 0.7529, 0.5282, 0.9528], ["Al", 0.6853, 0.6294, 0.8283], ["La", 0.7694, 0.5023, 0.4869], ["La", 0.0645, 0.3891, 0.7022], ["O", 0.3697, 0.2155, 0.8618], ["La", 0.3993, 0.3551, 0.6548], ["Al", 0.9141, 0.9082, 0.7977], ["La", 0.8308, 0.3853, 0.902], ["O", 0.4166, 0.4791, 0.4511], ["O", 0.5153, 0.963, 0.7078], ["O", 0.6473, 0.0426, 0.8859], ["N", 0.0032, 0.7664, 0.796], ["Al", 0.203, 0.1224, 0.6507], ["La", 0.2883, 0.3601, 0.7998], ["N", 0.5987, 0.4261, 0.6076], ["La", 0.5891, 0.4522, 0.7579], ["N", 0.8123, 0.0902, 0.6735], ["O", 0.4951, 0.8284, 0.635], ["O", 0.1548, 0.4141, 0.5598], ["N", 0.2917, 0.0301, 0.6168]]}, "structure_after_r2scan": {"lattice_angstrom": [[11.361, 0.0, 0.0], [0.0, 11.361, 0.0], [0.0, 0.0, 33.592]], "sites_fractional": [["Ge", 0.0283, 0.0225, 0.4112], ["Ge", 0.2157, 0.2122, 0.4333], ["Ge", 0.9746, 0.4762, 0.404], ["Ge", 0.2569, 0.744, 0.4325], ["Ge", 0.4745, 0.9564, 0.4379], ["Ge", 0.7593, 0.2953, 0.4222], ["Ge", 0.5079, 0.534, 0.4155], ["Ge", 0.7307, 0.7293, 0.4355], ["Ge", 0.1433, 0.3653, 0.3812], ["Ge", 0.3752, 0.1134, 0.3895], ["Ge", 0.1371, 0.861, 0.3812], ["Ge", 0.3667, 0.6437, 0.3766], ["Ge", 0.6177, 0.3834, 0.3765], ["Ge", 0.8636, 0.1319, 0.3815], ["Ge", 0.6257, 0.8747, 0.3878], ["Ge", 0.8648, 0.6435, 0.3794], ["Ge", 0.0019, 0.25, 0.3394], ["Ge", 0.2522, 0.0026, 0.3406], ["Ge", 0.0017, 0.7526, 0.3375], ["Ge", 0.2545, 0.502, 0.3379], ["Ge", 0.4932, 0.2434, 0.3406], ["Ge", 0.746, 0.9973, 0.3403], ["Ge", 0.5058, 0.7577, 0.3389], ["Ge", 0.7514, 0.504, 0.3373], ["Ge", 0.125, 0.125, 0.2959], ["Ge", 0.375, 0.375, 0.2959], ["Ge", 0.125, 0.625, 0.2959], ["Ge", 0.375, 0.875, 0.2959], ["Ge", 0.625, 0.125, 0.2959], ["Ge", 0.875, 0.375, 0.2959], ["Ge", 0.625, 0.625, 0.2959], ["Ge", 0.875, 0.875, 0.2959], ["Ge", 0.0, 0.0, 0.2536], ["Ge", 0.25, 0.25, 0.2536], ["Ge", 0.0, 0.5, 0.2536], ["Ge", 0.25, 0.75, 0.2536], ["Ge", 0.5, 0.0, 0.2536], ["Ge", 0.75, 0.25, 0.2536], ["Ge", 0.5, 0.5, 0.2536], ["Ge", 0.75, 0.75, 0.2536], ["Ge", 0.125, 0.375, 0.2114], ["Ge", 0.375, 0.125, 0.2114], ["Ge", 0.125, 0.875, 0.2114], ["Ge", 0.375, 0.625, 0.2114], ["Ge", 0.625, 0.375, 0.2114], ["Ge", 0.875, 0.125, 0.2114], ["Ge", 0.625, 0.875, 0.2114], ["Ge", 0.875, 0.625, 0.2114], ["Ge", 0.0, 0.25, 0.1691], ["Ge", 0.25, 0.0, 0.1691], ["Ge", 0.0, 0.75, 0.1691], ["Ge", 0.25, 0.5, 0.1691], ["Ge", 0.5, 0.25, 0.1691], ["Ge", 0.75, 0.0, 0.1691], ["Ge", 0.5, 0.75, 0.1691], ["Ge", 0.75, 0.5, 0.1691], ["Ge", 0.125, 0.125, 0.1268], ["Ge", 0.375, 0.375, 0.1268], ["Ge", 0.125, 0.625, 0.1268], ["Ge", 0.375, 0.875, 0.1268], ["Ge", 0.625, 0.125, 0.1268], ["Ge", 0.875, 0.375, 0.1268], ["Ge", 0.625, 0.625, 0.1268], ["Ge", 0.875, 0.875, 0.1268], ["Ge", 0.9989, 0.0021, 0.0832], ["Ge", 0.2467, 0.2533, 0.0859], ["Ge", 0.0058, 0.4945, 0.0829], ["Ge", 0.2547, 0.7468, 0.0807], ["Ge", 0.4982, 0.9982, 0.0848], ["Ge", 0.753, 0.252, 0.0848], ["Ge", 0.4967, 0.5018, 0.084], ["Ge", 0.7518, 0.7512, 0.0868], ["Ge", 0.1373, 0.3739, 0.0377], ["Ge", 0.3762, 0.1331, 0.0462], ["Ge", 0.1311, 0.8843, 0.0409], ["Ge", 0.3793, 0.6149, 0.0336], ["Ge", 0.627, 0.3765, 0.0445], ["Ge", 0.8841, 0.1403, 0.0397], ["Ge", 0.6263, 0.8701, 0.0431], ["Ge", 0.87, 0.6214, 0.0459], ["Ge", 0.0268, 0.2419, 0.9922], ["Ge", 0.2348, 0.0411, 0.0009], ["Ge", 0.015, 0.7292, 0.0085], ["Ge", 0.3095, 0.4352, 0.9913], ["Ge", 0.5093, 0.246, 0.0035], ["Ge", 0.7098, 0.0464, 0.0104], ["Ge", 0.5602, 0.7027, 0.0018], ["Ge", 0.7112, 0.5379, 0.0055], ["O", 0.8696, 0.3609, 0.834], ["La", 0.9716, 0.7434, 0.6489], ["O", 0.0165, 0.1445, 0.7186], ["La", 0.1451, 0.2015, 0.5776], ["La", 0.2207, 0.604, 0.5936], ["O", 0.5716, 0.7512, 0.951], ["O", 0.1701, 0.7877, 0.6365], ["O", 0.3353, 0.541, 0.6488], ["N", 0.199, 0.8648, 0.7479], ["N", 0.4206, 0.3351, 0.9697], ["La", 0.7863, 0.6996, 0.9154], ["La", 0.4517, 0.6368, 0.5034], ["O", 0.2329, 0.0588, 0.7033], ["O", 0.1947, 0.2536, 0.6486], ["La", 0.2514, 0.597, 0.7208], ["La", 0.5423, 0.6124, 0.6542], ["La", 0.4168, 0.1112, 0.7424], ["N", 0.7061, 0.2693, 0.4713], ["La", 0.5941, 0.0162, 0.6526], ["N", 0.1246, 0.3458, 0.8517], ["O", 0.1808, 0.7875, 0.9151], ["O", 0.4287, 0.2081, 0.6036], ["O", 0.9605, 0.4438, 0.7648], ["O", 0.0343, 0.0767, 0.6376], ["La", 0.55, 0.2041, 0.8442], ["La", 0.8142, 0.0938, 0.7493], ["Al", 0.4692, 0.8168, 0.5868], ["N", 0.5649, 0.4722, 0.5192], ["O", 0.4337, 0.457, 0.8325], ["O", 0.2139, 0.1352, 0.7799], ["La", 0.9914, 0.183, 0.833], ["La", 0.4949, 0.3036, 0.4869], ["La", 0.9117, 0.7457, 0.5458], ["O", 0.9476, 0.2015, 0.5522], ["La", 0.1471, 0.4591, 0.4983], ["La", 0.1092, 0.6028, 0.9319], ["O", 0.461, 0.2687, 0.7826], ["La", 0.0192, 0.5238, 0.8316], ["O", 0.0395, 0.5889, 0.6985], ["O", 0.7645, 0.5571, 0.5614], ["O", 0.8513, 0.156, 0.8823], ["Al", 0.5703, 0.2618, 0.5878], ["O", 0.9845, 0.3182, 0.949], ["O", 0.5523, 0.444, 0.6953], ["La", 0.2204, 0.9474, 0.5058], ["O", 0.3569, 0.6422, 0.8761], ["O", 0.7189, 0.6945, 0.7001], ["La", 0.2796, 0.0222, 0.8348], ["N", 0.8034, 0.9865, 0.8217], ["O", 0.2641, 0.396, 0.7263], ["O", 0.2928, 0.0989, 0.5417], ["N", 0.8907, 0.3837, 0.4342], ["O", 0.7269, 0.7454, 0.8525], ["O", 0.5253, 0.672, 0.8099], ["O", 0.8563, 0.9133, 0.9079], ["Al", 0.2955, 0.7823, 0.8802], ["O", 0.9358, 0.5621, 0.8941], ["La", 0.5008, 0.9512, 0.9396], ["N", 0.2451, 0.608, 0.793], ["Al", 0.8195, 0.398, 0.7852], ["La", 0.8504, 0.0467, 0.5945], ["O", 0.2245, 0.8251, 0.8359], ["La", 0.8843, 0.6424, 0.7458], ["N", 0.5146, 0.9677, 0.5718], ["La", 0.8639, 0.152, 0.4933], ["O", 0.4078, 0.8912, 0.8816], ["O", 0.008, 0.0074, 0.7814], ["N", 0.741, 0.5438, 0.7888], ["Al", 0.3818, 0.6049, 0.8249], ["O", 0.5661, 0.1975, 0.5397], ["Al", 0.1315, 0.0304, 0.7468], ["N", 0.593, 0.1152, 0.9844], ["O", 0.7509, 0.0307, 0.5301], ["N", 0.0887, 0.9032, 0.5535], ["O", 0.9642, 0.7568, 0.9587], ["O", 0.6104, 0.3154, 0.8955], ["O", 0.4357, 0.6898, 0.7125], ["O", 0.3178, 0.8047, 0.5706], ["Al", 0.1652, 0.7622, 0.7914], ["N", 0.7618, 0.8993, 0.7818], ["O", 0.5287, 0.6667, 0.5753], ["La", 0.7039, 0.3026, 0.6708], ["Al", 0.6123, 0.5204, 0.5688], ["La", 0.2055, 0.2588, 0.9097], ["Al", 0.5931, 0.0435, 0.5308], ["La", 0.9274, 0.4386, 0.5846], ["N", 0.8137, 0.732, 0.48], ["N", 0.0067, 0.623, 0.5983], ["O", 0.8514, 0.8462, 0.6023], ["N", 0.3697, 0.8458, 0.4556], ["O", 0.5184, 0.1849, 0.6858], ["N", 0.7321, 0.2932, 0.7561], ["La", 0.4935, 0.4749, 0.9051], ["La", 0.59, 0.884, 0.8347], ["O", 0.118, 0.0806, 0.8783], ["N", 0.1032, 0.1023, 0.4498], ["N", 0.9153, 0.3079, 0.6564], ["N", 0.6124, 0.6219, 0.4437], ["O", 0.1183, 0.6158, 0.9992], ["La", 0.3163, 0.8652, 0.6849], ["La", 0.5922, 0.7799, 0.7415], ["O", 0.3136, 0.983, 0.9603], ["O", 0.4759, 0.0298, 0.8051], ["O", 0.2697, 0.5839, 0.5259], ["O", 0.9592, 0.4988, 0.5159], ["Al", 0.7846, 0.018, 0.8788], ["Al", 0.3862, 0.068, 0.5837], ["La", 0.0496, 0.9446, 0.927], ["O", 0.5309, 0.029, 0.4805], ["O", 0.2535, 0.4616, 0.9419], ["Al", 0.1977, 0.8866, 0.5952], ["O", 0.679, 0.1734, 0.6116], ["N", 0.1208, 0.1231, 0.9729], ["O", 0.6618, 0.5438, 0.8777], ["Al", 0.9375, 0.1493, 0.6718], ["O", 0.2585, 0.2852, 0.4767], ["O", 0.7354, 0.5112, 0.9546], ["Al", 0.669, 0.615, 0.8312], ["La", 0.7652, 0.5057, 0.4904], ["La", 0.0543, 0.3676, 0.7031], ["O", 0.3577, 0.202, 0.8659], ["La", 0.3855, 0.3391, 0.6595], ["Al", 0.924, 0.8845, 0.7999], ["La", 0.8113, 0.3664, 0.9039], ["O", 0.4112, 0.48, 0.453], ["O", 0.5051, 0.9441, 0.7129], ["O", 0.629, 0.0198, 0.886], ["N", 0.9984, 0.7411, 0.797], ["Al", 0.1838, 0.0997, 0.656], ["La", 0.2747, 0.3492, 0.8009], ["N", 0.5894, 0.4132, 0.6097], ["La", 0.5663, 0.4332, 0.7618], ["N", 0.7922, 0.0747, 0.6783], ["O", 0.4856, 0.8158, 0.6391], ["O", 0.1385, 0.4011, 0.5664], ["N", 0.2721, 0.0143, 0.62]]}, "definitions": "The barrier for holes is the channel's valence edge less the insulator's, and that for electrons is the insulator's conduction edge less the channel's. By our own rule, the glass's valence edge passes over one filled level for every 20 anions, which in oxides usually puts it 0.2 to 0.7 eV under the highest, and with nitrogen can put it further. Its conduction edge passes over up to as many empty levels that are spread over fewer than ten atoms.", "notes_on_the_results": {"why_null": "Most of this design's stacks have no gap, so charge can cross their interfaces and pin the line-up. The mean barriers are left null, as are those of each stack with no gap."}, "run_times": ["r²SCAN and HSE06 on the channel's crystal in our DFT code (8 atoms): 44 s on 16 vCPUs (Intel Xeon).", "melt, quench and vibrations of the glass with PET-MAD, 6 runs (99 atoms): 1,739 to 2,345 s each on 4 vCPUs (AMD EPYC).", "r²SCAN relaxation of the glass in our DFT code, 6 runs (99 atoms): 188 to 431 s each on 16 vCPUs (AMD EPYC).", "levels of the glass in our DFT code, once with HSE06 and twice with dielectric-dependent PBE0, 6 runs (99 atoms): 230 to 363 s each on 16 vCPUs (AMD EPYC).", "melt and quench of the insulator on the channel with PET-MAD, 10 runs (224 atoms): 849 to 2,322 s each on 16 vCPUs (AMD EPYC).", "r²SCAN relaxation of the stack in our DFT code, 10 runs (224 atoms): 417 to 1,387 s each on 16 vCPUs (Intel Xeon)."]}